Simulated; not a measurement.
{"formula": "Al2B12H12", "space_group": "Fm-3", "property": "spin–orbit splittings at the band edges", "method": {"name": "r²SCAN with spin–orbit coupling", "program": "dft", "known_error": "In our tests on 11 semiconductors with no atom heavier than tellurium, r²SCAN's split-off energies were typically 5% under the measured ones (in Carrier and Wei, arXiv:cond-mat/0403409), while its gaps are usually too narrow, and its spin splittings have had only one test against measurement (Sakano et al., arXiv:1205.3005)."}, "notes": ["The bands, and so the gap, were made self-consistent with spin–orbit coupling, with no atom moved.", "The crystal has an inversion, which with time reversal keeps every level twofold, so no band's spins are split.", "The remaining notes are on the crystal's structure and ground state.", "In a crystal of molecules, the gap in r²SCAN was typically 35 to 45% narrower than by G₀W₀ in our tests."], "values": {"r²SCAN_gap_without_the_coupling_eV": 3.54, "r²SCAN_gap_with_the_coupling_eV": 3.54, "valence_top_at": "Γ", "conduction_bottom_at": "X", "valence_spin_splitting_meV": 0, "valence_spin_splitting_coefficient_α_eV_Å": 0, "conduction_spin_splitting_meV": 0, "conduction_spin_splitting_coefficient_α_eV_Å": 0}, "structure": {"cell": {"a": 10.459}, "sites": [["Al", "8c", 0.25, 0.25, 0.25], ["B", "48h", 0, 0.0842, 0.1376], ["H", "48h", 0, 0.1427, 0.2364]], "relaxed_in": "r²SCAN", "starting_structure": "a guess, made by putting other elements into another crystal's structure, and relaxing or resizing it with learned potentials"}, "ground_state": {"method": "r²SCAN", "program": "dft", "energy_above_hull_meV_per_atom": 59, "magnetic_order": "none"}, "notes_on_the_results": {"notes": ["Without the coupling, neither edge is a threefold level that lies clear of the other bands, so no split-off energy is given."]}, "run_times": {"this_property": ["r²SCAN+SOC single point with band energies (26 atoms, 3×3×3 k-mesh, with a search for the band edges over many further k-points): 6 s on 16 vCPUs (Intel Xeon)."]}}